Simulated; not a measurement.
{"title": "A matched pair for the selective deposition of Ru: RuO₄, with SiPh(OMe)₃ as the inhibitor, on Cu(111) and on SiO₂", "precursor": "RuO₄ [ruthenium tetroxide]", "inhibitor": "SiPh(OMe)₃ [trimethoxy(phenyl)silane]", "co-reactant": "H₂ [hydrogen]", "series": ["Selective deposition: each precursor, after SiPh(OMe)₃ [trimethoxy(phenyl)silane], on two surfaces. The first is bare Cu(111), and the second is amorphous SiO₂ with 4.1 OH per nm²"], "method": "Plane-wave PAW DFT, on periodic slabs. Learned potentials quenched any glass and proposed the poses and paths, and r²SCAN+rVV10 refined the lowest, so it gives the structures, bond lengths and charges. The other functionals' energies are single points on those structures, with hybrids only where the slab has a gap. A lower pose or path may exist, and only a few sorts of first reaction were searched. On a layer those were up to three sorts at what is left of the surface, and one attack on the inhibitor.", "known_errors": "Such calculations failed our test of whether they predict a measured selectivity. A kinetic rule, which we fixed beforehand, turned their energies into a call of growth on one surface, on the other, or with no selectivity. It was right for 22 of 50 published cases (44%), where always saying “no selectivity” is right for 25. Of the 25 selective cases it got 6 and had 3 backwards, and it called 9 of the other 25 selective. Where all the functionals agreed it was right for 19 of 38. On 24 further cases it got 11, as does that same guess. This tests the slabs, the energies and that rule together, and says nothing of any one energy's accuracy. The simpler comparisons of rates that are given here weren't tested themselves, and neither they nor the methods' agreement should be read as a forecast of whether or where a film grows. Each surface is one small, ideal patch, which is taken to stay as it is. A rate is that of the most reactive site that was found, however scarce, so a face with few such sites can seem as reactive as one with many. Steps, grain boundaries, dirt, later reactions, the precursor's decomposition in the gas and the growth of nuclei are left out, so a ratio of first steps' rates isn't a film's selectivity. This method's transition states missed our check against measurements: r²SCAN+rVV10 put 18 of 19, mostly of small molecules on silicon and metals, lower against the gas than experiments do, and was off by 0.38 eV on average (76% of their mean size, or 3.7 decades in a rate at 250 °C), and rev-vdW-DF2 by 0.30 eV (59%). A second check judged r²SCAN+rVV10's mean errors by pass marks that we fixed beforehand. Its measurements are mostly of small molecules, and its desorptions mostly of weakly bound ones, near 200 K. The 55 free-energy barriers to desorption from metals were 22% off, mostly too high, which passes, but is no better than guessing one value for all (rev-vdW-DF2 was 30% off, mostly too low, and misses). Without Au and Ag r²SCAN+rVV10's error is 32%, which would miss. The 31 on bare oxides and graphite were 18% off, which passes (rev-vdW-DF2 was 29% off, and misses). The 20 prefactors of desorption were 1.5 decades off, mostly too high, which only just passes, but is no better than guessing one value for all. The 16 free-energy barriers to a first reaction on metals were 26% off, mostly too low, which misses (rev-vdW-DF2 was 26% off, mostly too low, and misses). The 14 free-energy barriers to a layer's decomposition on metals were 51% off, mostly too high, which misses, and is no better than guessing one value for all (rev-vdW-DF2 was 50% off, and misses). The worst was four times too high, in a perfect layer that left its fragments no free site, and 3 more layers gave no value. The 10 chances that a precursor reacts at a collision were 4.2 decades off, too high in 8, which misses, and is no better than guessing one value for all (rev-vdW-DF2 was 4.0 decades off, too high in 8, and misses). About half of those references are our estimates from the dose that saturates a face, whereas the calculation is for its best site. The 12 chances that H₂ or CH₄ reacts at a collision with a metal were 1.6 decades off, too high in 12, which passes (rev-vdW-DF2 was 1.0 decades off, too high in 10, and passes). The 43 full layers' densities were 27% off, which misses. On metals the outcome was right for 42 of 43 molecules that react on heating, and 18 of 27 that leave whole, which misses. Another 5 of its slowest cases hadn't ended. No rate was checked for a precursor of Mo, Ru or Hf, on a native oxide, or for any precursor on a layer. The SiO₂ slab isn't in its lowest form. The values here count from the slab as it was prepared, unless they say otherwise.", "definitions": "Energies are electronic ones, in eV, with no zero-point term. A binding energy, a top and a reaction energy count from the surface and the molecule apart, and are negative where they lie lower. A reaction's top is its highest saddle, or what stands in for one, and its products may lie higher still. Its barrier is that top above the whole molecule's bound state, as it's given. No barrier was searched between that state and the gas or a path's start, so the desorption barrier is taken as the binding's size. A reaction's values are those of the site where its path was followed, and its product may lie lower at another. A table of the fastest reaction's rates takes each method's own fastest at each temperature. But on a layer each reaction's way in from the gas was followed too, and gives the top where it's the harder step. A layer's loss counts from the intact layer, with any co-reactant apart. It's that of one of the better-held molecules, so a weaker one may go sooner, and the last ones later. A method that has no value for it is given r²SCAN+rVV10's in the fates. Those and the uptakes are a freshly dosed layer's, before any co-reactant. A star marks what is bound to the surface, and ·H a molecule or ligand that has taken up a hydrogen.", "rates": {"about": "Rates are by transition-state theory, from each named method's energies on r²SCAN+rVV10's structures, with a value for each temperature. The spread is the range of the methods' logarithms. rev-vdW-DF2 and optB88-vdW are close kin, so their agreement shows little. Gases are ideal, with their translation, rigid rotation, symmetry number and spin. Calculated vibrations are r²SCAN+rVV10's harmonic ones, of the whole molecule and of the surface's light atoms that it engages. A small imaginary one counts as real, and any under 50 cm⁻¹ is raised to that. Vibrations from the clean face are r²SCAN+rVV10's harmonic ones for the same sort of state without the inhibitor, so they leave out any entropy that crowding takes. Estimated vibrations come from a rule of ours, which turns a gas's rigid motions into soft vibrations and is fitted to calculated ones, so their prefactors are only typical ones. On 919 calculated states, most of them outside that fit, it misses the free energy's thermal part by 12% on average (about 13-fold in a rate at 280 °C), and by far more with bulky ligands, so it's shifted to match a like calculated state where there is one. Every site is taken to cover 0.2 nm², to match the calculated one, to ignore its neighbours and to trap each molecule that strikes it while it's empty. Desorption follows from that by detailed balance. “At once” marks a constant over kT/h, about 10¹³ s⁻¹, where this theory fails and no spread is given. A reaction's rate is how fast an unreacted site is converted for good, if that were its only reaction. A product can fall back until its by-product leaves, or until a further step uses it up, which is assumed to take a second. Only the time that a site spends unreacted is counted, so a rate can exceed that step's. A layer's group that leaves as a molecule counts as lost only once it's in the gas. An H atom that splits off an arriving molecule on a metal is assumed not to return. The rate includes the wait for a molecule, so it can't exceed the collisions, and methods that all reach that limit may still differ on the barrier. Tunnelling, other conformers and a weakly bound molecule's free gliding are left out, so the spread isn't the whole error. These are single steps on an ideal face, and not rates of growth.", "celsius": [150, 250, 350], "pressures_Pa": {"precursor": 10, "inhibitor": 100, "co-reactant": 100}}, "surfaces": {"Cu(111)": {"is": "bare Cu(111)", "work_function_eV": {"r²SCAN+rVV10": 4.93}}, "SiO₂": {"is": "amorphous SiO₂ with 4.1 OH per nm²", "note": "This is one patch of 1.5 nm² of one glass, whose sites differ from each other and from other patches'. It has strained small rings, and hollows about 5 Å deep.", "slab's_band_edges_from_the_vacuum_eV": {"r²SCAN+rVV10": {"highest_filled": -8.15, "lowest_empty": -1.93}, "HSE06-D3(BJ)": {"highest_filled": -9.09, "lowest_empty": -1.75}}}}, "precursor_on_the_clean_surfaces": {"Cu(111)": {"cell": "0.88 nm², 64 atoms before the gas, 4×4 k-points and 540 eV", "whole_molecule": {"held_by": "9 bonds between its O and the face's Cu and 1 bond between its Ru and the face's Cu", "shortest_distances_Å": {"its O to the face's Cu": 1.97, "its Ru to the face's Cu": 2.66}, "its_most_stretched_bond": "Ru–O, by 14%", "bader_charge_of_the_bound_molecule_e": -1.94, "binding_energy_eV": {"r²SCAN+rVV10": -3.62, "rev-vdW-DF2": -2.58, "optB88-vdW": -2.7, "spread": "1.04 eV (29%)"}, "vibrations": "calculated", "desorption": {"log10_prefactor_per_second_at_250_C": 16.9, "log10_rate_constant_per_second": {"r²SCAN+rVV10": [-25.5, -17.4, -11.9], "rev-vdW-DF2": [-13.1, -7.3, -3.5], "optB88-vdW": [-14.5, -8.4, -4.4], "spread": [12.4, 10.1, 8.4]}}}, "fastest_reaction_by_r²SCAN+rVV10_at_250_C": {"equation": "RuO₄ → RuO₃* + O*", "doubts": ["Some of these results are doubtful; see the notes after them."], "sort": "scission of its Ru–O bond", "lengths_at_its_top_Å": {"Ru–O, parting": 2.71}, "bader_charge_of_the_gas's_atoms_at_its_end_e": -2.28, "barrier_eV": {"r²SCAN+rVV10": 0.81, "rev-vdW-DF2": 0.79, "optB88-vdW": 0.8, "spread": "0.02 eV (2%)"}, "top_eV": {"r²SCAN+rVV10": -2.81, "rev-vdW-DF2": -1.79, "optB88-vdW": -1.9, "spread": "1.02 eV (36%)"}, "reaction_energy_eV": {"r²SCAN+rVV10": -3.31, "rev-vdW-DF2": -2.19, "optB88-vdW": -2.28, "spread": "1.12 eV (34%)"}, "vibrations": "calculated", "log10_prefactor_per_second_at_250_C": 13.0, "notes_on_the_results": {"doubts": ["By r²SCAN+rVV10 at 250 °C its product mostly falls back, so its rate rests on the assumed further step, and would be higher if that is quicker, as when its parts move apart on the metal or one of them desorbs.", "One of its bonds parts where no saddle was located, so its saddle is that of another stage.", "Its reaction energy is that of a lower form of the product, to which no way was calculated."]}}, "log10_rate_of_the_fastest_reaction_per_site_per_second": {"r²SCAN+rVV10": [-3.0, -2.3, -1.9], "rev-vdW-DF2": [-3.9, -3.1, -2.5], "optB88-vdW": [-4.2, -3.3, -2.7], "spread": [1.2, 1.0, 0.8]}}, "SiO₂": {"cell": "1.45 nm², 101 atoms before the gas, 1×1 k-points and 540 eV", "whole_molecule": {"held_by": "no bond or hydrogen bond, going by distances", "shortest_distances_Å": {"its Ru to the face's O": 3.24}, "bader_charge_of_the_bound_molecule_e": -0.02, "binding_energy_eV": {"r²SCAN+rVV10": -0.64, "rev-vdW-DF2": -0.49, "optB88-vdW": -0.7, "HSE06-D3(BJ)": -0.7, "ωB97M-V": -0.62, "spread": "0.21 eV (33%)"}, "vibrations": "calculated", "desorption": {"log10_prefactor_per_second_at_250_C": 15.2, "log10_rate_constant_per_second": {"r²SCAN+rVV10": [8.9, 10.1, 10.9], "rev-vdW-DF2": [10.6, 11.5, 12.1], "optB88-vdW": [8.2, 9.5, 10.4], "HSE06-D3(BJ)": [8.2, 9.6, 10.5], "ωB97M-V": [9.1, 10.3, 11.1], "spread": [2.4, 2.0, 1.7]}}}, "fastest_reaction_by_r²SCAN+rVV10_at_250_C": {"equation": "O–H* + RuO₄ → O–RuO₃(OH)*", "doubts": ["Some of these results are doubtful; see the notes after them."], "sort": "addition of the face's O–H to its oxo ligand", "lengths_at_its_top_Å": {"O–H, parting": 1.39, "H–O, forming": 1.07, "Ru–O, forming": 2.22}, "bader_charge_of_the_gas's_atoms_at_its_end_e": -0.1, "barrier_eV": {"r²SCAN+rVV10": 1.28, "rev-vdW-DF2": 1.2, "optB88-vdW": 1.24, "HSE06-D3(BJ)": 1.5, "ωB97M-V": 1.59, "spread": "0.39 eV (30%)"}, "top_eV": {"r²SCAN+rVV10": 0.64, "rev-vdW-DF2": 0.71, "optB88-vdW": 0.53, "HSE06-D3(BJ)": 0.81, "ωB97M-V": 0.97, "spread": "0.44 eV (69%)"}, "reaction_energy_eV": {"r²SCAN+rVV10": 0.51, "rev-vdW-DF2": 0.62, "optB88-vdW": 0.41, "HSE06-D3(BJ)": 0.64, "ωB97M-V": 0.67, "spread": "0.26 eV (51%)"}, "vibrations": "calculated", "log10_prefactor_per_second_at_250_C": 11.0, "notes_on_the_results": {"doubts": ["By r²SCAN+rVV10 at 250 °C its product mostly falls back, so its rate rests on the assumed further step, and would be higher if that is quicker."]}}, "log10_rate_of_the_fastest_reaction_per_site_per_second": {"r²SCAN+rVV10": [-19.1, -17.8, -16.9], "rev-vdW-DF2": [-20.4, -18.8, -17.7], "optB88-vdW": [-17.9, -16.8, -16.0], "HSE06-D3(BJ)": [-20.7, -19.1, -17.9], "ωB97M-V": [-21.1, -19.4, -18.2], "spread": [3.2, 2.6, 2.2]}}}, "inhibitor_on_the_clean_surfaces": {"Cu(111)": {"cell": "1.48 nm², 108 atoms before the gas, 3×3 k-points and 540 eV", "whole_molecule": {"held_by": "3 bonds between its C and the face's Cu", "shortest_distances_Å": {"its C to the face's Cu": 2.2}, "bader_charge_of_the_bound_molecule_e": -0.25, "binding_energy_eV": {"r²SCAN+rVV10": -1.53, "rev-vdW-DF2": -0.85, "optB88-vdW": -0.89, "spread": "0.68 eV (44%)"}, "vibrations": "calculated", "desorption": {"log10_prefactor_per_second_at_250_C": 19.3, "log10_rate_constant_per_second": {"r²SCAN+rVV10": [1.6, 5.0, 7.3], "rev-vdW-DF2": [9.7, 11.5, 12.8], "optB88-vdW": [9.2, 11.2, 12.4], "spread": [8.1, 6.5, 5.5]}}}, "fastest_reaction_by_r²SCAN+rVV10_at_250_C": {"equation": "SiPh(OMe)₃ → C₉H₁₃O₃Si* + H*, by C–H scission", "doubts": ["Some of these results are doubtful; see the notes after them."], "sort": "scission of one of its C–H bonds", "lengths_at_its_top_Å": {"C–H, parting": 1.68}, "bader_charge_of_the_gas's_atoms_at_its_end_e": -0.68, "barrier_eV": {"r²SCAN+rVV10": 1.57, "rev-vdW-DF2": 1.4, "optB88-vdW": 1.33, "spread": "0.24 eV (15%)"}, "top_eV": {"r²SCAN+rVV10": 0.04, "rev-vdW-DF2": 0.56, "optB88-vdW": 0.44, "spread": "0.52 eV"}, "reaction_energy_eV": {"r²SCAN+rVV10": -0.81, "rev-vdW-DF2": -0.14, "optB88-vdW": -0.25, "spread": "0.67 eV (83%)"}, "vibrations": "calculated", "log10_prefactor_per_second_at_250_C": 13.0, "notes_on_the_results": {"doubts": ["By r²SCAN+rVV10 at 250 °C its H could return within a second, so its rate holds only if that H is carried off."]}}, "log10_rate_of_the_fastest_reaction_per_site_per_second": {"r²SCAN+rVV10": [-4.2, -1.1, -0.8], "rev-vdW-DF2": [-6.6, -5.6, -4.9], "optB88-vdW": [-5.2, -4.5, -4.0], "spread": [2.4, 4.5, 4.1]}, "other_reactions": [{"equation": "SiPh(OMe)₃ → SiPh(OMe)₂* + OMe*", "r²SCAN+rVV10": {"top_eV": -0.39, "reaction_energy_eV": -0.8}, "notes_on_the_results": {"doubts": ["At 250 °C its product mostly falls back."]}}]}, "SiO₂": {"cell": "1.45 nm², 101 atoms before the gas, 1×1 k-points and 540 eV", "whole_molecule": {"held_by": "2 hydrogen bonds between its O and the face's H", "shortest_distances_Å": {"its O to the face's H": 1.67}, "bader_charge_of_the_bound_molecule_e": 0.09, "binding_energy_eV": {"r²SCAN+rVV10": -1.46, "rev-vdW-DF2": -1.38, "optB88-vdW": -1.76, "ωB97M-V": -1.53}, "vibrations": "calculated", "desorption": {"log10_prefactor_per_second_at_250_C": 20.0, "log10_rate_constant_per_second": {"r²SCAN+rVV10": [3.9, 7.0, 9.1], "rev-vdW-DF2": [4.9, 7.8, 9.7], "optB88-vdW": [0.3, 4.1, 6.6], "HSE06-D3(BJ)": [1.9, 5.4, 7.7], "ωB97M-V": [3.1, 6.3, 8.5], "spread": [4.6, 3.7, 3.1]}}}, "fastest_reaction_by_r²SCAN+rVV10_at_250_C": {"equation": "O–H* + SiPh(OMe)₃ → O–SiPh(OMe)₂* + MeOH", "sort": "exchange of its OMe with the face's O–H", "lengths_at_its_top_Å": {"O–H, parting": 1.34, "Si–O, parting": 1.77, "H–O, forming": 1.09, "Si–O, forming": 2.07}, "barrier_eV": {"r²SCAN+rVV10": 1.35, "rev-vdW-DF2": 1.34, "optB88-vdW": 1.36, "HSE06-D3(BJ)": 1.48, "ωB97M-V": 1.41, "spread": "0.14 eV (10%)"}, "top_eV": {"r²SCAN+rVV10": -0.11, "rev-vdW-DF2": -0.04, "optB88-vdW": -0.4, "HSE06-D3(BJ)": -0.14, "ωB97M-V": -0.11, "spread": "0.36 eV (327%)"}, "reaction_energy_with_the_by_product_in_the_gas_eV": {"r²SCAN+rVV10": -0.95, "rev-vdW-DF2": -0.85, "optB88-vdW": -1.18, "HSE06-D3(BJ)": -1.11, "ωB97M-V": -1.04, "spread": "0.33 eV (35%)"}, "desorption_barrier_of_the_by_product_eV": {"r²SCAN+rVV10": 0.52, "rev-vdW-DF2": 0.46, "optB88-vdW": 0.54, "HSE06-D3(BJ)": 0.49, "ωB97M-V": 0.49, "spread": "0.08 eV (15%)"}, "vibrations": "calculated", "log10_prefactor_per_second_at_250_C": 10.8}, "log10_rate_of_the_fastest_reaction_per_site_per_second": {"r²SCAN+rVV10": [-4.5, -3.4, -3.5], "rev-vdW-DF2": [-4.5, -4.0, -4.0], "optB88-vdW": [-4.6, -1.7, -1.1], "HSE06-D3(BJ)": [-6.1, -3.2, -3.2], "ωB97M-V": [-5.2, -3.3, -3.4], "spread": [1.6, 2.3, 2.9]}}}, "inhibitor_layers": {"Cu(111)": {"form": "a layer of SiC₉H₁₃O₃ from SiPh(OMe)₃, held by C–Cu and O–Cu bonds (SiPh(OMe)₃ → SiC₉H₁₃O₃* + ½ H₂)", "molecules_in_the_cell": 3, "molecules_per_nm2": 2.0, "height_Å": 6.5, "bonds_to_the_face": {"C–Cu": {"for_each_molecule": 2.0, "mean_Å": 2.15}, "O–Cu": {"for_each_molecule": 0.7, "mean_Å": 2.14}}, "share_of_the_face_hidden_from_above": 0.99, "widest_opening_from_above_Å": 0.5, "widest_opening_with_one_missing_Å": 3.1, "energy_of_adding_the_first_eV": {"r²SCAN+rVV10": -0.49, "rev-vdW-DF2": 0.03, "optB88-vdW": -0.14, "spread": "0.52 eV (106%)"}, "notes_on_the_results": {"doubts": ["By r²SCAN+rVV10 this form wouldn't be taken up in 100 s at 100 Pa and then stay for a second, between 100 and 300 °C, so the layer may not form.", "At 200 °C, with the inhibitor at 100 Pa and what it gives off at 0.1 Pa, this layer's free energy is about 1.2 eV a cell above that of the clean face, by r²SCAN+rVV10 and a lone molecule's thermal terms. So it would fill only with more of the inhibitor, or less of that gas."]}}, "SiO₂": {"form": "a layer of SiC₈H₁₁O₂ from SiPh(OMe)₃, held by Si–O bonds, in place of some of the face's H (SiPh(OMe)₃ + H* → SiC₈H₁₁O₂* + CH₄O)", "molecules_in_the_cell": 3, "molecules_per_nm2": 2.1, "height_Å": 5.2, "bonds_to_the_face": {"Si–O": {"for_each_molecule": 1.0, "mean_Å": 1.64}}, "hydrogen_bonds": {"the face's O–H to its O": {"for_each_molecule": 0.3, "mean_Å": 1.68}}, "share_of_the_face_hidden_from_above": 0.9, "widest_opening_from_above_Å": 2.0, "widest_opening_with_one_missing_Å": 5.1, "face's_protons_left_in_the_cell": {"O–H": 3}, "energy_of_adding_the_first_eV": {"r²SCAN+rVV10": -0.96, "rev-vdW-DF2": -0.93, "optB88-vdW": -1.13, "HSE06-D3(BJ)": -1.12, "ωB97M-V": -1.0, "spread": "0.20 eV (21%)"}, "loss_by_heat": {"equation": "C₈H₁₁O₂Si* + H* → C₆H₆ + C₂H₆O₂Si*", "doubts": ["Some of these results are doubtful; see the notes after them."], "top_eV": {"r²SCAN+rVV10": 1.72, "rev-vdW-DF2": 1.67, "optB88-vdW": 1.67, "HSE06-D3(BJ)": 1.93, "ωB97M-V": 1.82, "spread": "0.26 eV (15%)"}, "reaction_energy_with_the_by_product_in_the_gas_eV": {"r²SCAN+rVV10": -0.49, "rev-vdW-DF2": -0.43, "optB88-vdW": -0.24, "HSE06-D3(BJ)": -0.34, "ωB97M-V": -0.43, "spread": "0.25 eV (51%)"}, "vibrations": "calculated", "log10_rate_per_molecule_per_second": {"r²SCAN+rVV10": [-8.0, -4.1, -1.4], "rev-vdW-DF2": [-7.3, -3.5, -1.0], "optB88-vdW": [-7.3, -3.5, -0.9], "HSE06-D3(BJ)": [-10.4, -6.0, -3.1], "ωB97M-V": [-9.1, -5.0, -2.2], "spread": [3.1, 2.5, 2.2]}, "notes_on_the_results": {"doubts": ["The layer is crowded, in that its weakest molecule gains 0.4 eV less than a lone one in r²SCAN+rVV10. Any one molecule's loss can relieve that, so a fast loss may only thin the layer."]}}, "loss_by_H₂": {"equation": "C₈H₁₁O₂Si* + H₂ → C₈H₁₂O₂Si + H*", "doubts": ["Some of these results are doubtful; see the notes after them."], "top_eV": {"r²SCAN+rVV10": 2.54, "rev-vdW-DF2": 2.48, "optB88-vdW": 2.59, "HSE06-D3(BJ)": 2.51, "ωB97M-V": 2.68, "spread": "0.20 eV (8%)"}, "reaction_energy_with_the_by_product_in_the_gas_eV": {"r²SCAN+rVV10": 1.88, "rev-vdW-DF2": 1.71, "optB88-vdW": 2.15, "HSE06-D3(BJ)": 1.87, "ωB97M-V": 2.01, "spread": "0.44 eV (23%)"}, "vibrations": "calculated", "log10_rate_per_molecule_per_second": {"r²SCAN+rVV10": [-27.6, -21.7, -17.7], "rev-vdW-DF2": [-26.9, -21.1, -17.2], "optB88-vdW": [-28.2, -22.2, -18.1], "HSE06-D3(BJ)": [-27.4, -21.5, -17.6], "ωB97M-V": [-29.3, -23.1, -18.9], "spread": [2.4, 2.0, 1.7]}, "notes_on_the_results": {"doubts": ["The layer is crowded, in that its weakest molecule gains 0.4 eV less than a lone one in r²SCAN+rVV10. Any one molecule's loss can relieve that, so a fast loss may only thin the layer."]}}, "notes_on_the_results": {"doubts": ["By r²SCAN+rVV10 this form wouldn't be taken up in 100 s at 100 Pa and then stay for a second, between 100 and 300 °C, so the layer may not form."]}}}, "precursor_on_a_full_layer": {"Cu(111)": "It wasn't calculated, since this layer isn't shown to stay at any of these temperatures, by any of the methods.", "SiO₂": {"note": "These take the layer as given, though r²SCAN+rVV10 doesn't show it to stay at 150 or 250 or 350 °C.", "cell": "1.45 nm², with 164 atoms in the slab and its layer, 1×1 k-points and a cutoff of 540 eV", "whole_molecule": {"held_by": "no bond or hydrogen bond, going by distances", "shortest_distances_Å": {"its Ru to an inhibitor's O": 3.37}, "height_of_its_Ru_above_the_undisturbed_layer's_highest_heavy_atom_Å": -1.2, "bader_charge_of_the_bound_molecule_e": -0.04, "binding_energy_eV": {"r²SCAN+rVV10": -0.53, "rev-vdW-DF2": -0.41, "optB88-vdW": -0.59, "HSE06-D3(BJ)": -0.55, "spread": "0.18 eV (34%)"}, "vibrations": "estimated", "desorption": {"log10_prefactor_per_second_at_250_C": 15.4, "log10_rate_constant_per_second": {"r²SCAN+rVV10": [10.4, 11.4, 12.0], "rev-vdW-DF2": [11.8, 12.5, 13.0], "optB88-vdW": [9.7, 10.8, 11.5], "HSE06-D3(BJ)": [10.2, 11.2, 11.9], "spread": [2.1, 1.7, 1.5]}}}, "fastest_reaction_by_r²SCAN+rVV10_at_250_C": {"equation": "[C₈H₁₀O₂Si]H* + RuO₄ → [C₈H₁₀O₂Si]ORuO₂(OH)*, where the inhibitor's group is in square brackets", "sort": "an attack at a C–H bond of the inhibitor's, whose carbon is bonded to O", "lengths_at_its_top_Å": {"C–H, parting": 1.41, "H–O, forming": 1.17, "C–O, forming": 2.56}, "barrier_eV": {"r²SCAN+rVV10": 0.79, "rev-vdW-DF2": 0.78, "optB88-vdW": 0.82, "HSE06-D3(BJ)": 0.82, "spread": "0.04 eV (5%)"}, "top_eV": {"r²SCAN+rVV10": 0.26, "rev-vdW-DF2": 0.37, "optB88-vdW": 0.23, "HSE06-D3(BJ)": 0.27, "spread": "0.14 eV (54%)"}, "reaction_energy_eV": {"rev-vdW-DF2": -1.23, "optB88-vdW": -1.4, "HSE06-D3(BJ)": -2.36}, "vibrations": "calculated and estimated", "log10_prefactor_per_second_at_250_C": 11.3}, "log10_rate_of_the_fastest_reaction_per_site_per_second": {"r²SCAN+rVV10": [-2.5, -2.1, -1.8], "rev-vdW-DF2": [-3.9, -3.2, -3.0], "optB88-vdW": [-2.2, -1.8, -1.8], "HSE06-D3(BJ)": [-2.7, -2.2, -1.8], "spread": [1.7, 1.4, 1.2]}, "other_reactions": [{"equation": "O–H* + RuO₄ → O–RuO₃(OH)*", "r²SCAN+rVV10": {"top_eV": 0.84, "reaction_energy_eV": 0.64}, "notes_on_the_results": {"doubts": ["At 250 °C its product mostly falls back."]}}]}}, "precursor_on_a_layer_with_one_molecule_missing": {"Cu(111)": "It wasn't calculated, since this layer isn't shown to stay at any of these temperatures, by any of the methods."}, "comparison": {"about": "These are calculated steps on ideal slabs, and no forecast of whether or where a film grows, even where the methods agree. A rule that we built on such steps called 22 of 50 published cases of selective deposition rightly (44%), where always saying “no selectivity” gets 25. What follows comes from the same states as the rates above. The precursor's uptake is how often an empty site gains it for at least a second. Where the bound molecule stays that long, every collision is assumed to count, less any that a calculated saddle before that state turns back. Otherwise it's the collisions times the chance of its likeliest reaction that leaves its central atom there. It has a range where a product can fall back or carry that atom off, or where the whole molecule, if it ignored its neighbours, would fill most sites but leaves within a second, as the further step that uses that state up takes a second or no time. Where r²SCAN+rVV10 has a by-product leave within that second, its calculated exit is the further step, and gives no range. By our own criterion the inhibitor stays where a lone molecule takes the layer's form within 100 s at 100 Pa, and then can't return to the gas within a second. A form that loses an H to a metal, or an acidic one to a bare metallic nitride's N or a metal's adsorbed O (whose hop to the metal is assumed), stays instead unless it's over 0.2 eV uphill in free energy, with that H adsorbed or gone as H₂ at 0.1 Pa, and always where we lack the H's energy. The layer is then taken to be complete, unless heat removes one of its molecules, or takes one over the top of a scission on a metal (other than a β hydrogen's), within a second, which may only thin it, and the precursor then has no rate. Nor has it where a form that wouldn't last crosses such a top, or loses one of two fragments other than H, sooner than it returns to the gas. Otherwise, where no form stays the surface is taken to be clean, though a few molecules may still break there, and where only another form does, whose layer wasn't calculated, the precursor has no rate. A layer is full by our own cut-off on what a further molecule gains, and a missing molecule's site is as it was before the inhibitor came. Further bonds, cross-links and reactions of a molecule's leftover ligands are left out, and only a few sorts of loss were searched. A form that has given off a by-product is assumed not to return, though on a hydroxylated oxide it might, by taking a neighbouring OH's proton.", "the_inhibitor's_fate": {"Cu(111)": {"r²SCAN+rVV10": ["doesn't stay", "doesn't stay", "doesn't stay"], "rev-vdW-DF2": ["doesn't stay", "doesn't stay", "doesn't stay"], "optB88-vdW": ["doesn't stay", "doesn't stay", "doesn't stay"]}, "SiO₂": {"r²SCAN+rVV10": ["reacts too slowly to stay", "reacts too slowly to stay", "reacts too slowly to stay"], "rev-vdW-DF2": ["reacts too slowly to stay", "reacts too slowly to stay", "reacts too slowly to stay"], "optB88-vdW": ["reacts too slowly to stay", "stays", "stays"], "HSE06-D3(BJ)": ["reacts too slowly to stay", "reacts too slowly to stay", "reacts too slowly to stay"], "ωB97M-V": ["reacts too slowly to stay", "reacts too slowly to stay", "reacts too slowly to stay"]}}, "log10_of_the_precursor's_uptake_on_Cu(111)_over_that_on_SiO₂": {"without the inhibitor": {"r²SCAN+rVV10": ["11.3 to 23.4", "10.0 to 22.0", "9.1 to 21.1"], "rev-vdW-DF2": ["12.2 to 24.7", "10.7 to 23.1", "9.6 to 21.9"], "optB88-vdW": ["10.1 to 22.2", "9.0 to 21.1", "8.2 to 20.3"], "spread": [2.5, 2.0, 1.6]}}, "at_250_C": {"the inhibitor": "By r²SCAN+rVV10, on Cu(111) the inhibitor doesn't stay, and on SiO₂ it reacts too slowly to stay. On SiO₂ the inhibitor would react in about 10^3.4 s, so a longer dose or a slightly lower barrier would leave some of it. By optB88-vdW, on SiO₂ it stays.", "without the inhibitor": "By r²SCAN+rVV10, on Cu(111) the precursor binds by 3.6 eV and stays, and is assumed to be taken up at every collision, which is an upper limit, as any barrier on its way in is left out. On SiO₂ the precursor is taken up by reacting (O–H* + RuO₄ → O–RuO₃(OH)*), at under 10^-10 s⁻¹, or at about 10^-6 s⁻¹ if that product, which can fall back, is used up at once. Its calculated uptake is at least tenfold faster on Cu(111) by all 3 methods."}}, "run_times": {"about": "Measured hours of all the calculations that this pair draws on, most of which other records share. A card is a GPU.", "programs": ["dft", "dft", "PET-MAD-S 1.6.0", "simple-dftd3 1.7"], "r²SCAN+rVV10": {"core_hours": 1915.89}, "rev-vdW-DF2": {"core_hours": 124.31}, "optB88-vdW": {"core_hours": 100.98}, "HSE06-D3(BJ)": {"core_hours": 72.02, "card_hours": 0.04}, "ωB97M-V": {"core_hours": 79.93, "card_hours": 0.12}, "searches, and other runs": {"core_hours": 602.52, "card_hours": 0.18}}}